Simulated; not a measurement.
{"formula": "ZrCu2Zn3", "space_group": "P6/mmm", "property": "phonon-limited electrical resistivity", "method": {"name": "Harmonic phonons and their coupling to the electrons by linear response in r²SCAN, without spin–orbit coupling, and then the Boltzmann equation, whose result our own script scales to the converged plasma energy", "program": "dft", "known_error": "In our tests it gave 0.35 to 1.6 times the measured resistivities of 37 compounds, and typically 0.85 times."}, "notes": ["The mesh of phonons stands for a supercell 12 Å wide. The electrons' smearing of 0.4 eV, with which the phonons were calculated, can hide a weak charge-density wave. For the sums over the Fermi surface, the phonons and their coupling were interpolated onto a much denser mesh.", "The resistivity that is given without an axis is the inverse of the conductivity's mean over directions, the mean free path is a mean too, and the plasma energy a root mean square.", "In our tests on 20 superconductors, λ in r²SCAN was typically 1.5 times the value inferred from experiment."], "caution": "Some of these results are doubtful; see the notes after them.", "values": {"resistivity_300K_microohm_cm": 26, "resistivity_by_axis_300K_microohm_cm": {"a": 33, "c": 18}, "resistivity_rise_300K_percent_per_K": 0.35, "resistivity_77K_microohm_cm": 5.1, "resistivity_of_8nm_wire_along_best_of_three_axes_300K_microohm_cm": 29, "current_weighted_mean_free_path_300K_nm": 6.7, "drude_lifetime_300K_fs": 9.1, "electronic_thermal_conductivity_by_wiedemann_franz_300K_W_per_m_K": 29, "plasma_energy_eV": 4.6, "plasma_energy_by_axis_eV": {"a": 4.0, "c": 5.5}, "root_mean_square_fermi_speed_1e6_m_per_s": 0.62, "states_of_both_spins_at_fermi_level_per_eV_per_atom": 0.3, "electron_phonon_coupling_lambda": 0.49, "transport_electron_phonon_coupling": 0.48, "phonon_energy_below_which_half_of_the_transport_coupling_lies_meV": 9.7, "phonon_energy_below_which_half_of_the_resistivity_at_77K_lies_meV": 8.8}, "structure": {"cell": {"a": 4.949, "c": 4.101}, "sites": [["Zr", "1a", 0, 0, 0], ["Cu", "2c", "1/3", "2/3", 0], ["Zn", "3g", 0.5, 0, 0.5]], "relaxed_in": "r²SCAN", "starting_structure": "a calculated one from the Alexandria database"}, "ground_state": {"method": "r²SCAN", "program": "dft", "energy_above_hull_meV_per_atom": 2, "magnetic_order": "none"}, "notes_on_the_results": {"notes": ["In μΩ cm, the resistivity is 1207 times the transport coupling, λ_tr, over the square of the plasma energy in eV, times 0.98 for how fully 300 K excites the phonons, and times 0.95 for the rest: the current favours the states that scatter least, and the bands change within kT of the Fermi level. The rise with temperature and the value at 77 K are by Ziman's formula, which at 77 K lay 10 to 80% above the full Boltzmann equation in our tests.", "The wire is a square one along c, the best of three directions at right angles, whose walls scatter every electron diffusely. Wires in other directions may differ: in our two tests on cubic metals, they gave up to 7% more in NiAl, and about twice as much in ReO₃.", "The mean free path isn't scaled to the converged plasma energy, and its convergence with the mesh for the Fermi surface wasn't checked. With an eighth of the points on the mesh for the Fermi surface, the resistivity comes out within 1%, and the wire's differs by under 1%. The full mesh's density of states is within 3% of the converged one. The phonons' own mesh wasn't refined. The phonons were calculated directly at none of the wavevectors that would double the primitive cell, so an instability there could be missed."]}, "run_times": {"this_property": ["r²SCAN single point, 2 runs (6 atoms): 8 s (150 k-points) and 15 s (1,200 k-points) on 4 vCPUs (Intel Xeon).", "r²SCAN relaxation (6 atoms, 576 k-points, 2 steps): 13 s on 4 vCPUs (Intel Xeon).", "r²SCAN DFPT electron–phonon coupling with its ground state, Boltzmann resistivity and Eliashberg equations (6 atoms, 9×9×9 k-mesh, 3×3×3 q-mesh, 20×20×20 fine k- and q-mesh): 9.4 min on 60 vCPUs (Intel Xeon).", "Together these used 9.5 vCPU-hours."]}}